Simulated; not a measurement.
{"formula": "Mg6HfS8", "space_group": "Fm-3m", "property": "phonon spectrum", "method": {"name": "harmonic phonons by finite displacements in r²SCAN", "program": "The DFT code for the forces and phonopy 4.13 for the interpolation, with our own scripts for the force constants and sums", "known_error": "In our tests of r²SCAN on insulators without moments, the highest optical frequency at Γ, without any longitudinal shift, was typically 1.3% from the measured one (91 crystals) and the entropy at 298 K 1.2% (62), with nine in ten within about 6 and 4%, but one soft polar mode was 30% too low."}, "notes": ["The force constants are from frozen waves at 3 distinct wavevectors, on a superlattice that is at least 14 Å across.", "The LO–TO splitting is from Born charges and ε∞ found by perturbation theory with r²SCAN.", "The optical frequencies at Γ are without the shift of the longitudinal modes.", "The sums over the modes are given whether or not the crystal survives to each temperature, and leave out anharmonicity and thermal expansion.", "An instability between the calculated wavevectors could be missed, as could a weak one to a uniform strain.", "The Debye temperature is that of a Debye spectrum with the same mean frequency, and can lie far from the usual one, which rests on the sound waves.", "The dispersion's lines are in the reciprocal axes of the conventional cell, and run from Γ up to the wave that doubles the primitive cell. A point with * is interpolated, which is least sure for the lowest branches, and can make a real mode imaginary. At ζ = 0 the longitudinal modes have their shift for that direction.", "The values leave out spin–orbit coupling.", "The remaining notes are on the crystal's structure and ground state.", "The gap in r²SCAN is typically 20 to 30% too narrow, by our tests."], "values": {"has_imaginary_modes": false, "highest_frequency_cm-1": 384, "optical_frequencies_at_gamma_cm-1": [87, 87, 87, 117, 117, 117, 171, 171, 171, 176, 176, 176, 190, 190, 190, 196, 196, 196, 199, 199, 226, 226, 226, 254, 254, 254, 256, 256, 256, 261, 261, 297, 297, 297, 304, 304, 304, 336, 337, 337, 337, 362], "highest_longitudinal_frequency_at_gamma_cm-1": 384, "frequencies_at_zone_boundary_cm-1": {"L": [59, 59, 83, 119, 119, 126, 126, 128, 163, 166, 176, 176, 181, 181, 199, 199, 209, 216, 216, 221, 221, 222, 223, 228, 228, 237, 237, 237, 247, 247, 249, 270, 274, 278, 278, 284, 284, 298, 298, 299, 308, 308, 330, 375, 375], "X": [71, 71, 86, 103, 103, 131, 131, 158, 158, 164, 174, 177, 181, 181, 184, 184, 197, 207, 220, 224, 224, 228, 232, 242, 242, 243, 252, 252, 264, 265, 266, 266, 268, 271, 281, 281, 290, 290, 304, 307, 311, 311, 325, 325, 340]}, "dispersion_cm-1": {"(ζ, 0, 0)": {"ζ = 0": [0, 0, 0, 87, 87, 88, 117, 117, 117, 171, 171, 172, 176, 176, 176, 190, 190, 190, 196, 196, 196, 199, 199, 226, 226, 251, 254, 254, 256, 256, 256, 261, 261, 297, 297, 297, 304, 304, 304, 336, 336, 337, 337, 362, 384], "ζ = 1/2*": [54, 54, 71, 92, 92, 123, 123, 134, 154, 167, 167, 172, 176, 179, 179, 185, 185, 199, 200, 208, 222, 222, 230, 230, 233, 251, 252, 252, 252, 259, 259, 265, 267, 284, 285, 285, 287, 294, 294, 319, 331, 331, 342, 347, 367], "ζ = 1": [71, 71, 86, 103, 103, 131, 131, 158, 158, 164, 174, 177, 181, 181, 184, 184, 197, 207, 220, 224, 224, 228, 232, 242, 242, 243, 252, 252, 264, 265, 266, 266, 268, 271, 281, 281, 290, 290, 304, 307, 311, 311, 325, 325, 340]}, "(ζ, ζ, 0)": {"ζ = 0": [0, 0, 0, 87, 87, 88, 117, 117, 117, 171, 171, 172, 176, 176, 176, 190, 190, 190, 196, 196, 196, 199, 199, 226, 226, 251, 254, 254, 256, 256, 256, 261, 261, 297, 297, 297, 304, 304, 304, 336, 336, 337, 337, 362, 384], "ζ = 1/2*": [58, 68, 79, 106, 118, 121, 138, 139, 156, 167, 167, 174, 175, 179, 194, 194, 205, 210, 215, 216, 217, 219, 226, 231, 239, 241, 241, 247, 251, 254, 261, 267, 270, 274, 282, 288, 288, 291, 299, 299, 301, 326, 346, 349, 370], "ζ = 1": [71, 71, 86, 103, 103, 131, 131, 158, 158, 164, 174, 177, 181, 181, 184, 184, 197, 207, 220, 224, 224, 228, 232, 242, 242, 243, 252, 252, 264, 265, 266, 266, 268, 271, 281, 281, 290, 290, 304, 307, 311, 311, 325, 325, 340]}, "(ζ, ζ, ζ)": {"ζ = 0": [0, 0, 0, 87, 87, 88, 117, 117, 117, 171, 171, 172, 176, 176, 176, 190, 190, 190, 196, 196, 196, 199, 199, 226, 226, 251, 254, 254, 256, 256, 256, 261, 261, 297, 297, 297, 304, 304, 304, 336, 336, 337, 337, 362, 384], "ζ = 1/4*": [45, 45, 71, 96, 96, 111, 122, 133, 133, 170, 170, 170, 176, 176, 191, 191, 191, 199, 199, 208, 209, 215, 215, 226, 226, 249, 249, 249, 251, 258, 258, 267, 267, 277, 291, 291, 292, 298, 298, 325, 325, 325, 337, 363, 382], "ζ = 1/2": [59, 59, 83, 119, 119, 126, 126, 128, 163, 166, 176, 176, 181, 181, 199, 199, 209, 216, 216, 221, 221, 222, 223, 228, 228, 237, 237, 237, 247, 247, 249, 270, 274, 278, 278, 284, 284, 298, 298, 299, 308, 308, 330, 375, 375]}}, "density_of_states": {"bin_width_cm-1": 20, "percent_of_modes": [0, 0, 1, 4, 2, 3, 5, 4, 9, 9, 8, 11, 11, 8, 11, 4, 4, 3, 2, 0]}, "mean_frequency_cm-1": 221, "mean_frequency_by_element_cm-1": {"Mg": 216, "Hf": 107, "S": 239}, "debye_temperature_of_the_mean_frequency_K": 424, "widest_gap_cm-1": 0, "zero_point_energy_meV_per_atom": 41.1, "vibrational_free_energy_meV_per_atom": {"50 K": 41, "100 K": 39, "200 K": 26, "298 K": 3, "600 K": -108, "1000 K": -315}, "vibrational_entropy_J_per_K_mol_atoms": {"50 K": 1.5, "100 K": 6.7, "200 K": 18.0, "298 K": 26.5, "600 K": 43.0, "1000 K": 55.6}, "isochoric_heat_capacity_J_per_K_mol_atoms": {"50 K": 3.7, "100 K": 11.9, "200 K": 20.0, "298 K": 22.5, "600 K": 24.3, "1000 K": 24.7}, "isochoric_specific_heat_at_298_K_J_per_g_K": 0.582, "mean_on_site_force_constant_N_per_m": {"Mg": 73, "Hf": 192, "S": 116}, "rms_displacement_along_one_axis_at_298_K_Å": {"Mg": 0.1, "Hf": 0.087, "S": 0.084}, "rms_displacement_along_one_axis_at_0_K_Å": {"Mg": 0.06, "Hf": 0.035, "S": 0.05}}, "structure": {"cell": {"a": 10.428}, "sites": [["Mg", "24d", 0, 0.25, 0.25], ["Hf", "4a", 0, 0, 0], ["S", "8c", 0.25, 0.25, 0.25], ["S", "24e", 0.2441, 0, 0]], "relaxed_in": "r²SCAN", "starting_structure": "a calculated one, made by putting other elements into a structure from the Materials Project or the Crystallography Open Database and relaxing it with the learned potential PET-OMat"}, "ground_state": {"method": "r²SCAN", "program": "dft", "energy_above_hull_meV_per_atom": 10, "magnetic_order": "none"}, "notes_on_the_results": {"notes": ["The zone's boundary is listed only where a wave doubles the cell. The softest mode there has 74% of its kinetic energy on Hf and 20% on S, and moves the atoms mostly across the wavevector. Hf moves furthest.", "The spectrum has no gap wider than 6 cm⁻¹."]}, "run_times": {"this_property": ["r²SCAN single point, 7 runs (15 atoms, 4×4×4 k-mesh): 6 to 26 s each on 4 vCPUs (AMD EPYC), summing to 1.9 min.", "r²SCAN single point, 11 runs (30 atoms, 32 k-points): 16 to 24 s each on 16 vCPUs (AMD EPYC), summing to 3.4 min.", "r²SCAN DFPT permittivity and Born charges with their ground state (15 atoms, 4×4×4 k-mesh, further k-points of its own for the field's response): 11 s on 16 vCPUs (AMD EPYC).", "phonopy, phonon spectrum and thermal properties from given force constants (15 atoms): 3 s on 4 vCPUs (Intel Xeon).", "phonopy, phonon density of states from given force constants (15 atoms): 2 s on 4 vCPUs (Intel Xeon).", "phonopy, phonon dispersion from given force constants (15 atoms): 2 s on 4 vCPUs (Intel Xeon).", "Together these used 65 vCPU-minutes."]}}